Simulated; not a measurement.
{"formula": "Y6Pt13Ga4", "space_group": "Im-3m", "property": "Bader charges", "method": {"name": "r²SCAN, with Bader's analysis of the density", "program": "our DFT code", "known_error": "In our tests on over 100 crystals, our DFT code's and VASP's mean charges of an element differed by 0.01 e in the median, and by about 0.3 e at most, in perchlorates, where our DFT code's match a calculation with all the electrons."}, "notes": ["Sites are numbered by element in the order of the structure's list, and are given only where an element's atoms differ by 0.05 e or more.", "A Bader charge is not an oxidation state: in a salt it's usually smaller, and in an alloy it also counts how the atoms share the space.", "Our own script averages the atoms' charges, and gives any maximum of the density on a bond between two like atoms of a non-metal or metalloid to those atoms.", "Electrons between the atoms, as in an electride, count as an atom's unless the density has a maximum there.", "The values leave out spin–orbit coupling."], "structure": {"cell": {"a": 9.498}, "sites": [["Y", "12e", 0.3009, 0, 0], ["Pt", "2a", 0, 0, 0], ["Pt", "24h", 0, 0.3218, 0.3218], ["Ga", "8c", 0.25, 0.25, 0.25]], "relaxed_in": "r²SCAN", "starting_structure": "a measured one from the Crystallography Open Database"}, "values": {"mean_charges_e": {"Y": 1.83, "Pt": -1.03, "Ga": 0.61}, "charges_of_unlike_sites_e": {"Pt1": -2.15, "Pt2": -0.94}, "mean_basin_volumes_Å3": {"Y": 14.5, "Pt": 22.2, "Ga": 13.3}}, "ground_state": {"method": "r²SCAN", "program": "our DFT code", "energy_above_hull_meV_per_atom": 0, "magnetic_order": "none"}, "run_times": {"this_property": ["Our DFT code, r²SCAN single point with Bader charges (23 atoms, 6×6×6 k-mesh): 40 s on 4 vCPUs (AMD EPYC)."]}}